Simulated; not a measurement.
{"formula": "CuInCr4Te8", "space_group": "F-43m", "property": "orbital make-up of the electronic states", "method": {"name": "r²SCAN+rVV10, with Löwdin's projections of the states", "program": "our DFT code", "known_error": "In our tests on 61 crystals, our DFT code and VASP agreed within 0.05 eV on a centre and 1 point on a share nine times in ten, but another choice of orbitals often changes a share by 10 to 60% of itself, and typically moves a centre by 0.1 eV, or by 0.3 for an early metal's d and 0.7 for a metal's p."}, "notes": ["Our DFT code projects the states on free atoms' orbitals, made orthogonal by Löwdin's method, and our own script averages over energy, so counts and shares are approximate.", "A shell's centre is the mean energy of the middle 80% of its filled states, over all its element's atoms, and its marks are the means around their 10% and 90% points. Its count includes its share of the bonds, so a formally empty shell has one too.", "Energies are from the Fermi level, and states are counted down to −12 eV, or −17 for In 5s, In 5p, Cr 3d, Te 5s and Te 5p. A shell may have gaps between its marks, so its centre is a mean and needn't be a level. Weight in a distant band can pull a mark far out, and the centre too.", "Densities of states are of both spins, and are converged to about 5%, except beside narrow peaks and in dips. Those at the Fermi level are averaged over about 0.1 eV, so beside a steep edge they take in its tail.", "The rest of the states lies in shells that aren't named, such as most elements' outer s, or in no orbital, as between the atoms. Most metals' empty p shells aren't projected on, so their neighbours' counts and shares take in part of that weight.", "These states are calculated without spin–orbit coupling, which would split In 5p and Te 5p.", "The remaining notes are on the crystal's structure and ground state.", "r²SCAN+rVV10 can give a metal moments that are too large, or that the real one lacks, and can choose the wrong order."], "caution": "The crystal's structure or ground state is in some doubt; see the notes after the results.", "values": {"filled_shells": {"Cu 3d": {"electrons_per_atom": 9.8, "centre_eV": -2.34, "lower_mark_eV": -3.4, "upper_mark_eV": -1.3}, "In 5s": {"electrons_per_atom": 1.1, "centre_eV": -6.94, "lower_mark_eV": -12.1, "upper_mark_eV": -3.3}, "In 5p": {"electrons_per_atom": 1.8, "centre_eV": null, "lower_mark_eV": null, "upper_mark_eV": -1.7}, "Cr 3d": {"electrons_per_atom": 4.8, "centre_eV": -2.46, "lower_mark_eV": -4.3, "upper_mark_eV": -1.4}, "Te 5s": {"electrons_per_atom": 1.8, "centre_eV": -11.49, "lower_mark_eV": -12.4, "upper_mark_eV": -9.1}, "Te 5p": {"electrons_per_atom": 4.5, "centre_eV": -3.1, "lower_mark_eV": -5.2, "upper_mark_eV": -1.2}}, "states_at_the_fermi_level_per_eV_per_atom": 0.058, "mean_states_per_eV_per_atom_in_ranges_from_the_fermi_level": {"−1.5 to 0 eV": 0.42, "−0.3 to 0 eV": 0.12, "0 to 0.3 eV": 0.084, "0 to 1.5 eV": 0.37}, "shares_at_the_fermi_level_percent": {"Te 5p": 69, "Cr 3d": 14, "Cu 3d": 5, "In 5s": 3, "Te 5s": 2, "In 5p": 2, "the rest": 5}, "states_at_the_fermi_level_per_eV_per_atom_of_its_element": {"Cu 3d": 0.041, "In 5s": 0.028, "In 5p": 0.015, "Cr 3d": 0.029, "Te 5s": 0.003, "Te 5p": 0.07}}, "structure": {"cell": {"a": 11.435}, "sites": [["Cu", "4a", 0, 0, 0], ["In", "4c", 0.25, 0.25, 0.25], ["Cr", "16e", 0.6293, 0.6293, 0.6293], ["Te", "16e", 0.3892, 0.3892, 0.3892], ["Te", "16e", 0.8678, 0.8678, 0.8678]], "relaxed_in": "r²SCAN+rVV10", "starting_structure": "a calculated one, made by putting other elements into a structure from the Materials Project or the Crystallography Open Database and relaxing it with the learned potential PET-OMat"}, "ground_state": {"method": "r²SCAN+rVV10", "program": "our DFT code", "energy_above_hull_meV_per_atom": 3, "magnetic_order": "ferromagnetic"}, "notes_on_the_results": {"notes": ["Part of In 5p lies far down, among the s bands, which pull its lower mark down to −11.8 eV, and can pull its centre too, which comes out at −5.44 eV, so neither is given as a value.", "Within 1.5 eV of the Fermi level the density of states, per eV and atom and averaged over about 0.1 eV, is highest (1.01) at the lower end of that range. Within 1.5 eV of the Fermi level it is lowest (0.046) at +0.05 eV.", "The remaining notes are on the crystal's structure and ground state.", "The ground state's bands, in r²SCAN+rVV10, touch or overlap only slightly, and that functional can close a real gap.", "Spin–orbit coupling takes the ground state's density of states at the Fermi level from 0.06 to 0.10 per eV per atom."]}, "run_times": {"this_property": ["Our DFT code, r²SCAN+rVV10 single point with density of states (14 atoms, 6×6×6 k-mesh, 10×10×10 k-mesh for the density of states, spin-polarised): 1.7 min on 16 vCPUs (AMD EPYC)."]}}